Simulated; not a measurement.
{"title": "First ligand exchange, on hydroxylated MgO(111), with 13.1 bridging OH per nm²: HfCl₄ binds at O–H and loses Cl as HCl", "sort": "first ligand exchange", "process": "Steps of this sort occur in a precursor's half-cycle of atomic layer deposition. These molecules and this surface are one of many combinations that were calculated for comparison, and need not be a working process.", "equation": "O–H* + HfCl₄ → O–HfCl₃* + HCl", "notation": "A star marks what is bound to the surface.", "surface": "hydroxylated MgO(111), with 13.1 bridging OH per nm²", "molecules": ["HfCl₄, hafnium tetrachloride", "HCl, hydrogen chloride"], "series": [{"series": "on several surfaces: HfCl₄ binds at X–H and loses Cl as HCl", "what_changes": "the surface", "here": "hydroxylated MgO(111), with 13.1 bridging OH per nm²"}, {"series": "on hydroxylated MgO(111), with 13.1 bridging OH per nm²: MCl₄ binds at O–H and loses Cl as HCl", "what_changes": "the central atom M", "here": "Hf"}, {"series": "on hydroxylated MgO(111), with 13.1 bridging OH per nm²: HfL₄ binds at O–H and loses L as HL", "what_changes": "the ligand L", "here": "Cl"}], "method": {"slab": "The slab was cut from the bulk crystal, with 3 layers of Mg, of which the lowest is held. Both its outer planes are of OH. The cell has r²SCAN+rVV10's own lattice constants. For this record DFT relaxed all but the 36 held atoms of the slab's 108 (Mg₃₆H₂₄O₄₈), in a periodic cell of 10.28 by 10.28 Å at 120° (0.91 nm²) that is 25 Å high.", "dft": "Plane-wave PAW DFT in our DFT code, with a cutoff of 540 eV (around which the plane waves fade out), the Γ point alone, Gaussian smearing of 0.01 eV and a dipole correction. Each gas is one molecule in a box, at the same cutoff. Structures were converged on r²SCAN+rVV10's own forces, to 0.03 eV/Å unless a doubt says otherwise, by our optimiser, in which a learned potential only chooses the next point. Each energy is then a single point with a search for lower electronic states, magnetic ones included. The values in HSE06-D3(BJ), rev-vdW-DF2, RPBE and ωB97M-V are such single points on r²SCAN+rVV10's structures, and not those methods' own minima or saddles. RPBE has no dispersion term, so can put a state that dispersion binds, as it does a large adsorbed molecule, far too high.", "search": "Paths were searched with the potential PET-MAD (PET-MAD-S 1.6, learned from r²SCAN without spin), with D3(BJ) added. From 8 choices of reacting atoms it relaxed 212 poses with the bonds half made, tried to climb from 31 of them to saddles, and drove the bonds from 20 other starts, and found 19 paths, repeats included. The choices were of these sorts: at an OH bonded to three Mg, with that group's own hydrogen; at an OH bonded to three Mg, with the proton of a neighbour, an OH bonded to three Mg; at an OH bonded to three Mg, with that group's own hydrogen, from a start that also touches an OH bonded to three Mg. A second learned potential made 144 further searches for saddles and relaxed 200 poses of the adsorbed gas. The path that is given began as the second potential's proposal. 4 of the lowest paths were then tried in DFT. The record gives one that runs downhill from the gas if there is one, and otherwise the lowest, preferring those without side reactions. Each saddle has a negative curvature in DFT, and was followed down on both sides. A lower path, or another reaction altogether, may exist. Any barrier between the gas and the path's start wasn't searched for in DFT.", "zero_point_terms": "They are harmonic, from the vibrations of 14 atoms at and around the reacting bonds, with all the others held. Each is for r²SCAN+rVV10's own states, and needn't suit a method whose value is between others.", "warnings": "The optimiser's points go through the program's interface for dynamics, which can warn of a trajectory's energy whenever the search jumps to an unrelated structure. A real change of electronic state at a given structure shows against its single point, and is then listed as a doubt."}, "known_errors": ["This sort of step missed our check against measurements. Against 4 measured apparent activation energies, of silanes with silica's OH and of water with Al–CH₃, with zero-point terms added, r²SCAN+rVV10 was off by 0.27 eV on average (31% of their mean size), and too low in 2. On the same structures the error was 0.26 eV (30%) in HSE06-D3(BJ), 0.28 eV (33%) in rev-vdW-DF2, 0.48 eV (56%) in RPBE. Of 5 differences over 0.3 eV between those cases, r²SCAN+rVV10 had the right sign in 3, and was off by 0.45 eV (55%) on average. One reference was measured in supercritical CO₂, and one is our slope through two measured rates. No barrier of a metal precursor, or on a nitride, was checked. As a rough test of energies, one molecule's ligand exchanges in r²SCAN+rVV10 released this share of a whole cycle's measured heat, which includes the film's condensation: 72% for Al₂O₃.", "In 97 random steps of this kind, searched with one potential, a second search with twice the tries found a path more than 0.1 eV lower, or one with no barrier, in 16, where barriers averaged 0.9 eV. Three slower ones hadn't ended, and neither search can find a mechanism that wasn't among its routes.", "On our structures, mostly of non-metals, VASP's single points repeated 133 of r²SCAN+rVV10's barriers to 0.008 eV on average (1% of their mean size), and 159 reaction energies to 0.012 eV (1%). A finer k-mesh moved such values by under 0.01 eV on average (under 1%), and by 0.17 eV at most.", "Energies are electronic ones, extrapolated to no smearing, with no zero-point, thermal or entropy terms and no spin–orbit coupling. They hold for this slab and coverage, and the slab's size wasn't varied for this case."], "reacting_bonds": {"site_and_mechanism": "at an OH bonded to three Mg, with the proton of a neighbour, an OH bonded to three Mg", "bonds_to_form": ["H106–Cl111", "Hf109–O91"], "bonds_to_break": ["O94–H106"], "bonds_free_to_break_or_stay": ["Hf109–Cl111"]}, "outcome": "One saddle was found on the path.", "values": [{"quantity": "barrier", "definition": "The energy of the saddle less that of the path's start.", "eV": {"r²SCAN+rVV10": 0.49, "HSE06-D3(BJ)": 0.55, "rev-vdW-DF2": 0.43, "RPBE": 0.45, "ωB97M-V": 0.62}, "agreement": "The slab's 4 methods with dispersion span 0.19 eV, or 39% of r²SCAN+rVV10's value.", "zero_point_term_to_add_eV": {"r²SCAN+rVV10": -0.15}}, {"quantity": "saddle's energy from the gas", "definition": "The energy of the saddle less that of the reactants apart. It's negative where the saddle lies below the gas's level.", "eV": {"r²SCAN+rVV10": -2.03, "HSE06-D3(BJ)": -2.41, "rev-vdW-DF2": -1.81, "RPBE": -0.21, "ωB97M-V": -2.03}, "agreement": "The slab's 4 methods with dispersion agree on the sign, and span 0.60 eV, or 30% of r²SCAN+rVV10's value. RPBE, without dispersion, has the same sign as r²SCAN+rVV10.", "zero_point_term_to_add_eV": {"r²SCAN+rVV10": -0.09}}, {"quantity": "reverse barrier", "definition": "The energy of the saddle less that of the path's end.", "eV": {"r²SCAN+rVV10": 0.44, "HSE06-D3(BJ)": 0.48, "rev-vdW-DF2": 0.45, "RPBE": 0.72, "ωB97M-V": 0.58}, "agreement": "The slab's 4 methods with dispersion span 0.14 eV, or 32% of r²SCAN+rVV10's value.", "zero_point_term_to_add_eV": {"r²SCAN+rVV10": -0.02}}, {"quantity": "adsorption energy", "definition": "The energy of the path's start less that of the reactants apart. It's negative where the gas binds, before it reacts. Only places near the reacting sites were searched.", "eV": {"r²SCAN+rVV10": -2.52, "HSE06-D3(BJ)": -2.96, "rev-vdW-DF2": -2.24, "RPBE": -0.66, "ωB97M-V": -2.65}, "agreement": "The slab's 4 methods with dispersion agree on the sign, and span 0.72 eV, or 29% of r²SCAN+rVV10's value. RPBE, without dispersion, has the same sign as r²SCAN+rVV10.", "zero_point_term_to_add_eV": {"r²SCAN+rVV10": 0.05}}, {"quantity": "reaction energy", "definition": "The energy of the products apart less that of the reactants apart. It's negative where the step releases energy. The surface after was relaxed from this path's end, and may not be in its lowest form.", "eV": {"r²SCAN+rVV10": -2.04, "HSE06-D3(BJ)": -2.43, "rev-vdW-DF2": -1.87, "RPBE": -0.88, "ωB97M-V": -2.19}, "agreement": "The slab's 4 methods with dispersion agree on the sign, and span 0.56 eV, or 27% of r²SCAN+rVV10's value. RPBE, without dispersion, has the same sign as r²SCAN+rVV10.", "zero_point_term_to_add_eV": {"r²SCAN+rVV10": -0.1}}, {"quantity": "reaction energy before anything leaves", "definition": "The energy of the path's end less that of the reactants apart.", "eV": {"r²SCAN+rVV10": -2.47, "HSE06-D3(BJ)": -2.89, "rev-vdW-DF2": -2.26, "RPBE": -0.93, "ωB97M-V": -2.61}, "agreement": "The slab's 4 methods with dispersion agree on the sign, and span 0.63 eV, or 26% of r²SCAN+rVV10's value. RPBE, without dispersion, has the same sign as r²SCAN+rVV10.", "zero_point_term_to_add_eV": {"r²SCAN+rVV10": -0.07}}, {"quantity": "desorption energy of what leaves", "definition": "The energy of the products apart less that of the path's end. It includes the surface's relaxation afterwards, and no barrier to it was searched for.", "eV": {"r²SCAN+rVV10": 0.43, "HSE06-D3(BJ)": 0.46, "rev-vdW-DF2": 0.39, "RPBE": 0.05, "ωB97M-V": 0.42}, "agreement": "The slab's 4 methods with dispersion agree on the sign, and span 0.07 eV, or 16% of r²SCAN+rVV10's value. RPBE, without dispersion, has the same sign as r²SCAN+rVV10.", "zero_point_term_to_add_eV": {"r²SCAN+rVV10": -0.03}}], "rate_constants": {"about": "log₁₀ of rates in s⁻¹ over one saddle at one site, by harmonic transition-state theory. Each takes its method's energies, and r²SCAN+rVV10's quantum vibrations of the atoms that the zero-point terms cover, with those under 50 cm⁻¹ raised to that. The spread is that of the methods with dispersion. It isn't the whole error, since tunnelling, other paths, anharmonic motion and the other atoms' entropy are left out. None is given where a barrier is too low for the theory, or from a molecule that the method binds by under 3kT. They haven't been checked against measurements, and aren't rates of growth or etching.", "tables": [{"of": "From the path's start over the saddle. The molecule can desorb instead, so this doesn't rank gases by how readily they react.", "rates": [{"celsius": 100, "log10_per_second": {"r²SCAN+rVV10": 8.1, "HSE06-D3(BJ)": 7.3, "rev-vdW-DF2": 8.9, "RPBE": 8.8, "ωB97M-V": 6.5}, "spread_in_decades": 2.4}, {"celsius": 200, "log10_per_second": {"r²SCAN+rVV10": 9.2, "HSE06-D3(BJ)": 8.5, "rev-vdW-DF2": 9.8, "RPBE": 9.7, "ωB97M-V": 7.9}, "spread_in_decades": 1.9}, {"celsius": 300, "log10_per_second": {"r²SCAN+rVV10": 9.9, "HSE06-D3(BJ)": 9.3, "rev-vdW-DF2": 10.4, "RPBE": 10.3, "ωB97M-V": 8.8}, "spread_in_decades": 1.6}, {"celsius": 400, "log10_per_second": {"r²SCAN+rVV10": 10.4, "HSE06-D3(BJ)": 9.9, "rev-vdW-DF2": 10.8, "RPBE": 10.7, "ωB97M-V": 9.4}, "spread_in_decades": 1.4}]}, {"of": "Backwards from the path's end over the saddle. The molecule can desorb instead, so this doesn't rank gases by how readily they react.", "rates": [{"celsius": 100, "log10_per_second": {"r²SCAN+rVV10": 5.8, "HSE06-D3(BJ)": 5.2, "rev-vdW-DF2": 5.6, "RPBE": null, "ωB97M-V": 3.9}, "spread_in_decades": 1.9}, {"celsius": 200, "log10_per_second": {"r²SCAN+rVV10": 6.8, "HSE06-D3(BJ)": 6.4, "rev-vdW-DF2": 6.7, "RPBE": null, "ωB97M-V": 5.4}, "spread_in_decades": 1.4}, {"celsius": 300, "log10_per_second": {"r²SCAN+rVV10": 7.6, "HSE06-D3(BJ)": 7.2, "rev-vdW-DF2": 7.4, "RPBE": null, "ωB97M-V": 6.3}, "spread_in_decades": 1.3}, {"celsius": 400, "log10_per_second": {"r²SCAN+rVV10": 8.1, "HSE06-D3(BJ)": 7.8, "rev-vdW-DF2": 7.9, "RPBE": null, "ωB97M-V": 7.0}, "spread_in_decades": 1.1}]}]}, "notes": ["A separate search over sites and conformers found no product of this equation alone that lies more than 0.05 eV below this path's."], "states": {"about": "All of these are r²SCAN+rVV10's, unless a key names another method. An atom's number is its place in the cell, and a bonded neighbour is any atom within about 1.3 times the sum of the covalent radii, which at a saddle can be a mere contact. Energies count from the surface before the step, with any arriving gas far away. An imaginary wavenumber is from DFT's curvature along a direction that the optimiser's model gave, so its size is a lower limit. Stiff vibrations are the harmonic ones above 1300 cm⁻¹, of the atoms around the reacting bonds alone. A slab's gap and edges are those of the whole thin slab at its k-points, surface states and underside included, so they aren't the material's own. Where a molecule has no bound empty level, its LUMO is a state of its box. The dipole is the whole cell's, and is positive where its positive end is on top.", "in_order": [{"state": "the surface before the step", "is": "a minimum", "lengths_Å": {"O94–H106": 0.95}, "stiff_vibrations_per_cm": [3931, 3933], "bonded_neighbours_Å": {"O91": "H103 0.95, Mg80 2.02, Mg79 2.02, Mg77 2.02", "O94": "H106 0.95, Mg83 2.02, Mg82 2.02, Mg79 2.02", "H106": "O94 0.95"}, "bader_charges_e": {"O91": -1.43, "O94": -1.43, "H106": 0.54}, "gap_eV": {"r²SCAN+rVV10": 3.25, "HSE06-D3(BJ)": 3.86}, "band_edges_from_the_vacuum_eV": {"r²SCAN+rVV10": {"highest_filled": -3.82, "lowest_empty": -0.57}, "HSE06-D3(BJ)": {"highest_filled": -4.51, "lowest_empty": -0.66}}, "dipole_e_Å": 0.0}, {"state": "the arriving gas", "is": "a molecule of HfCl₄", "lengths_Å": {"Hf109–Cl111": 2.3}, "bonded_neighbours_Å": {"Hf109": "Cl111 2.30, Cl110 2.30, Cl112 2.30, Cl113 2.30", "Cl111": "Hf109 2.30"}, "bader_charges_e": {"Hf109": 2.39, "Cl111": -0.6}, "homo_lumo_gap_eV": {"r²SCAN+rVV10": 5.88, "HSE06-D3(BJ)": 6.82}}, {"state": "the path's start", "is": "a minimum", "energy_eV": -2.52, "lengths_Å": {"H106–Cl111": 2.03, "Hf109–O91": 2.27, "O94–H106": 0.98, "Hf109–Cl111": 2.53}, "stiff_vibrations_per_cm": [3353, 3602], "bonded_neighbours_Å": {"O91": "H103 0.97, Mg80 2.07, Mg79 2.08, Mg77 2.31, Hf109 2.27", "O94": "H106 0.98, Mg79 2.08, Mg83 2.08, Mg82 2.26, Hf109 2.21", "H106": "O94 0.98", "Hf109": "O94 2.21, O91 2.27, O95 2.27, Cl113 2.45, Cl112 2.49, Cl110 2.49, Cl111 2.53", "Cl111": "Hf109 2.53"}, "bader_charges_e": {"O91": -1.44, "O94": -1.45, "H106": 0.6, "Hf109": 2.58, "Cl111": -0.69, "sum over the atoms from the gas": -0.16}, "gap_eV": {"r²SCAN+rVV10": 3.13, "HSE06-D3(BJ)": 3.56}, "dipole_e_Å": -2.01, "other_bonds_since_the_reactants": "O94–Hf109 and O95–Hf109 formed"}, {"state": "the saddle", "is": "a saddle", "energy_eV": -2.03, "lengths_Å": {"H106–Cl111": 1.45, "Hf109–O91": 2.23, "O94–H106": 1.43, "Hf109–Cl111": 3.37}, "angles_deg": {"O94–H106–Cl111": 172, "Hf109–Cl111–H106": 40, "Cl111–Hf109–O91": 125}, "imaginary_wavenumber_per_cm": 295, "stiff_vibrations_per_cm": [3706], "bonded_neighbours_Å": {"O91": "H103 0.97, Mg80 2.09, Mg79 2.13, Mg77 2.26, Hf109 2.23", "O94": "Hf109 2.02, Mg79 2.13, Mg83 2.13, Mg82 2.30", "H106": "Cl111 1.45", "Hf109": "O94 2.02, O91 2.23, O95 2.23, Cl112 2.40, Cl110 2.40, Cl113 2.48", "Cl111": "H106 1.45"}, "bader_charges_e": {"O91": -1.43, "O94": -1.44, "H106": 0.45, "Hf109": 2.58, "Cl111": -0.54}, "gap_eV": {"r²SCAN+rVV10": 3.26, "HSE06-D3(BJ)": 3.86}, "dipole_e_Å": -1.88, "other_bonds_since_the_reactants": "O94–Hf109 and O95–Hf109 formed"}, {"state": "the path's end", "is": "a minimum", "energy_eV": -2.47, "lengths_Å": {"H106–Cl111": 1.29, "Hf109–O91": 2.23, "O94–H106": 3.66, "Hf109–Cl111": 4.56}, "stiff_vibrations_per_cm": [2829, 3703], "bonded_neighbours_Å": {"O91": "H103 0.97, Mg80 2.12, Mg79 2.15, Mg77 2.26, Hf109 2.23", "O94": "Hf109 1.92, Mg79 2.04, Mg83 2.04, Mg82 2.13", "H106": "Cl111 1.29", "Hf109": "O94 1.92, O91 2.23, O95 2.23, Cl112 2.42, Cl110 2.42, Cl113 2.52", "Cl111": "H106 1.29"}, "bader_charges_e": {"O91": -1.43, "O94": -1.46, "H106": 0.33, "Hf109": 2.58, "Cl111": -0.33}, "gap_eV": {"r²SCAN+rVV10": 3.26, "HSE06-D3(BJ)": 3.86}, "dipole_e_Å": -1.7, "other_bonds_since_the_reactants": "O94–Hf109 and O95–Hf109 formed"}, {"state": "the surface after the step", "is": "a minimum", "lengths_Å": {"Hf109–O91": 2.25}, "stiff_vibrations_per_cm": [3709], "bonded_neighbours_Å": {"O91": "H103 0.97, Mg80 2.12, Mg79 2.14, Mg77 2.26, Hf109 2.25", "O94": "Hf109 1.93, Mg79 2.04, Mg83 2.04, Mg82 2.11", "Hf109": "O94 1.93, O91 2.25, O95 2.25, Cl112 2.41, Cl110 2.41, Cl113 2.52"}, "bader_charges_e": {"O91": -1.44, "O94": -1.46, "Hf109": 2.58}, "gap_eV": {"r²SCAN+rVV10": 3.26, "HSE06-D3(BJ)": 3.86}, "band_edges_from_the_vacuum_eV": {"r²SCAN+rVV10": {"highest_filled": -7.19, "lowest_empty": -3.93}, "HSE06-D3(BJ)": {"highest_filled": -7.94, "lowest_empty": -4.08}}, "dipole_e_Å": -1.71, "other_bonds_since_the_reactants": "O94–Hf109 and O95–Hf109 formed"}, {"state": "the leaving gas", "is": "a molecule of HCl", "lengths_Å": {"H106–Cl111": 1.28}, "stiff_vibrations_per_cm": [2972], "bonded_neighbours_Å": {"H106": "Cl111 1.28", "Cl111": "H106 1.28"}, "bader_charges_e": {"H106": 0.29, "Cl111": -0.29}, "homo_lumo_gap_eV": {"r²SCAN+rVV10": 7.77, "HSE06-D3(BJ)": 8.29}}]}, "structures": {"about": "Positions in Å of the reacting groups and the atoms that hold them, with the vacuum along +z. The slab is periodic in its plane, so two bonded atoms may be printed a cell apart. The minima and saddles are r²SCAN+rVV10's.", "the path's start": "Mg77 1.69 5.94 12.82; Mg79 4.26 4.41 12.83; Mg80 4.26 7.45 12.86; Mg82 6.86 2.94 12.81; Mg83 6.89 5.93 12.83; O91 3.61 5.92 14.11; O94 5.92 4.57 14.07; O95 5.91 7.25 14.11; H103 2.92 5.76 14.77; H106 6.28 3.95 14.74; Hf109 5.20 5.82 15.73; Cl110 7.24 6.91 16.66; Cl111 6.35 3.82 16.76; Cl112 3.24 4.60 16.66; Cl113 4.09 7.77 16.71", "the saddle": "Mg77 1.69 5.91 12.82; Mg79 4.27 4.41 12.87; Mg80 4.25 7.46 12.82; Mg82 6.85 2.96 12.88; Mg83 6.89 5.92 12.87; O91 3.54 5.98 14.11; O94 5.91 4.58 14.21; O95 5.89 7.33 14.11; H103 2.85 6.25 14.73; H106 6.40 3.73 15.25; Hf109 5.18 5.84 15.62; Cl110 7.18 6.39 16.82; Cl111 6.83 3.01 16.43; Cl112 3.72 4.37 16.83; Cl113 4.05 7.78 16.64", "the path's end": "Mg77 1.69 5.90 12.83; Mg79 4.26 4.41 12.82; Mg80 4.26 7.44 12.82; Mg82 6.82 3.01 12.93; Mg83 6.89 5.93 12.82; O91 3.54 5.94 14.14; O94 5.90 4.60 14.01; O95 5.93 7.32 14.14; H103 2.92 6.38 14.74; H106 6.81 3.07 17.21; Hf109 5.29 5.66 15.50; Cl110 7.31 5.74 16.82; Cl111 7.44 1.95 17.06; Cl112 4.21 3.95 16.82; Cl113 4.19 7.58 16.70"}, "run_times": ["search for the step's paths with the learned potential PET-MAD and D3(BJ) (113 atoms): 3,955 s on 16 vCPUs (AMD EPYC).", "first guesses at the step's saddles with the learned potential PET-MAD and D3(BJ) (113 atoms): 262 s on 16 vCPUs (AMD EPYC).", "searches for saddles and their ends with a learned potential, and not DFT, 3 runs (113 atoms): 18 to 314 s each on one shared H100.", "turning groups about their bonds, with no energies: 2 s on 4 vCPUs (AMD EPYC).", "relaxations with a learned potential, and not DFT, 2 runs (111 to 113 atoms): 25 to 28 s each on one shared H100.", "checks of the proposed structures with the learned potential PET-MAD and D3(BJ), 2 runs (113 atoms): 28 to 348 s each on 8 vCPUs (AMD EPYC).", "r²SCAN+rVV10 relaxation in our DFT code, with the learned potential PET-MAD choosing the steps, 8 runs (108 to 113 atoms): 24 to 49 s each on 16 vCPUs (AMD EPYC).", "r²SCAN+rVV10 single point in our DFT code, with a search for lower electronic states, 11 runs (108 to 113 atoms): 27 to 211 s each on 16 vCPUs (AMD EPYC, Intel Xeon).", "r²SCAN+rVV10 relaxation of a molecule in our DFT code, with the learned potential PET-MAD choosing the steps, 2 runs (2 to 5 atoms): 17 to 32 s each on 8 vCPUs (AMD EPYC, Intel Xeon).", "r²SCAN+rVV10 single point of a molecule in our DFT code, with a search for lower electronic states, 2 runs (2 to 5 atoms): 23 to 31 s each on 8 vCPUs (AMD EPYC).", "r²SCAN+rVV10 search for saddles and their ends in our DFT code, with the learned potential PET-MAD choosing the steps (113 atoms): 697 s on 16 vCPUs (AMD EPYC).", "search for the lowest product with the learned potential PET-MAD and D3(BJ) (113 atoms): 795 s on 16 vCPUs (AMD EPYC).", "rev-vdW-DF2 single point of a molecule in our DFT code, with a search for lower electronic states, 2 runs (2 to 5 atoms): 22 s each on 8 vCPUs (AMD EPYC).", "RPBE single point of a molecule in our DFT code, with a search for lower electronic states, 2 runs (2 to 5 atoms): 8 to 10 s each on 8 vCPUs (AMD EPYC).", "HSE06-D3(BJ) single point of a molecule in our DFT code, with a search for lower electronic states, 2 runs (2 to 5 atoms): 19 to 24 s each on 8 vCPUs (AMD EPYC).", "ωB97M-V single point of a molecule in our DFT code, with a search for lower electronic states, 2 runs (2 to 5 atoms): 49 to 54 s each on 8 vCPUs (AMD EPYC).", "rev-vdW-DF2 single point in our DFT code, with a search for lower electronic states (108 atoms): 37 s on 16 vCPUs (AMD EPYC).", "RPBE single point in our DFT code, with a search for lower electronic states (108 atoms): 21 s on 16 vCPUs (AMD EPYC).", "HSE06-D3(BJ) single point in our DFT code, with a search for lower electronic states (108 atoms): 14 s on one H200.", "ωB97M-V single point in our DFT code, with a search for lower electronic states (108 atoms): 22 s on one H200.", "rev-vdW-DF2 single points on 4 structures in our DFT code, with a search for lower electronic states (113 atoms): 166 s on 16 vCPUs (AMD EPYC).", "RPBE single points on 4 structures in our DFT code, with a search for lower electronic states (113 atoms): 124 s on 16 vCPUs (AMD EPYC).", "HSE06-D3(BJ) single points on 4 structures in our DFT code, with a search for lower electronic states (113 atoms): 46 s on one H200.", "ωB97M-V single points on 4 structures in our DFT code, with a search for lower electronic states (113 atoms): 115 s on one H200.", "r²SCAN+rVV10 force constants by finite differences in our DFT code, 5 runs (108 to 113 atoms): 304 to 621 s each on 16 vCPUs (AMD EPYC, Intel Xeon).", "r²SCAN+rVV10 force constants by finite differences in our DFT code, 2 runs (2 to 5 atoms): 36 to 82 s each on 8 vCPUs (AMD EPYC)."]}